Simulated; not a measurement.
{"formula": "CsBiCdI6", "space_group": "P312", "property": "electric field gradients and quadrupole couplings", "method": {"name": "r²SCAN+rVV10", "program": "dft", "known_error": "In our tests on 74 crystals, 83 quadrupole couplings of various elements lay typically 10% from the measured ones, and within 25% four times in five, though small ones can be far off."}, "notes": ["The gradients are for atoms at rest. Vzz is the tensor's principal value of largest size. A coupling is the size of eQVzz/h, for the isotope's tabulated quadrupole moment Q (Stone, IAEA, INDC(NDS)-0833, 2021, and for Bi arXiv:2503.19488). The gradients are calculated with harder PAW data than usual, which can change the gradients at elements other than Bi by about a tenth.", "Spin–orbit coupling is left out, which can move the gradients at and beside Bi and I. In our tests it moved some heavy elements' by next to nothing, and Bi's in Bi₂Se₃ by over half.", "The remaining notes are on the crystal's structure and ground state.", "Without spin–orbit coupling, the gap in r²SCAN+rVV10 of a compound of Pb, Bi or Po can be far wider than the real one, as it is in PbTe and Bi₂Te₃.", "With spin–orbit coupling a gap in r²SCAN+rVV10 is usually too narrow, so it needn't be nearer the real one than the gap without."], "values": {"sites": {"Cs": {"Vzz_1e21_V_per_m2": -4.03, "asymmetry": 0.0, "isotope": "133Cs", "quadrupole_coupling_size_MHz": 0.334, "highest_NQR_line_MHz": 0.072}, "Bi": {"Vzz_1e21_V_per_m2": -0.85, "asymmetry": 0.0, "Vzz_axis": "along c", "isotope": "209Bi", "quadrupole_coupling_size_MHz": 8.69, "highest_NQR_line_MHz": 1.45}, "Cd": {"Vzz_1e21_V_per_m2": -0.52, "asymmetry": 0.0}, "I": {"Vzz_1e21_V_per_m2": -31.9, "asymmetry": 0.74, "isotope": "127I", "quadrupole_coupling_size_MHz": 531, "highest_NQR_line_MHz": 147}}}, "structure": {"cell": {"a": 7.754, "c": 8.501}, "sites": [["Cs", "1a", 0, 0, 0], ["Bi", "1d", "1/3", "2/3", 0.5], ["Cd", "1f", "2/3", "1/3", 0.5], ["I", "6l", 0.3698, 0.0092, 0.7079]], "relaxed_in": "r²SCAN+rVV10", "starting_structure": "a calculated one from the Alexandria database"}, "ground_state": {"method": "r²SCAN+rVV10", "program": "dft", "energy_above_hull_meV_per_atom": 61, "magnetic_order": "none"}, "notes_on_the_results": {"notes": ["By Löwdin's projections, Bi's p orbital along the axis of Vzz holds 0.76 electrons, and the two across it 0.76 each on average. These counts move charge from anions to cations, so they compare only between sites with like neighbours, and to about 0.03 electron. In our tests an imbalance of under 0.2 electron followed the gradient poorly."]}, "run_times": {"this_property": ["r²SCAN+rVV10 single point with electric field gradients (9 atoms, 5×5×5 k-mesh, 800 eV cutoff): 1.8 min on 4 vCPUs (Intel Xeon).", "r²SCAN+rVV10 single point (9 atoms, 5×5×5 k-mesh): 41 s on 4 vCPUs (Intel Xeon).", "Together these used 10 vCPU-minutes."]}}